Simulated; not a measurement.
{"formula": "Y2O2IBr", "space_group": "P4mm", "property": "band gap", "method": {"name": "HSE06, without phonons or spin–orbit coupling, but for the values that name the coupling", "program": "dft", "known_error": "In our tests on crystals other than halides to which it gave 4 to 6 eV, HSE06 missed 14 measured band gaps by 0.4 eV on average, nearly always too narrow, and 28 edges of absorption by as much, either way."}, "notes": ["The change that spin–orbit coupling makes to the gap is from HSE06 made self-consistent with it."], "structure": {"cell": {"a": 3.878, "c": 8.731}, "sites": [["Y", "1a", 0, 0, 0], ["Y", "1b", 0.5, 0.5, 0.2532], ["O", "2c", 0.5, 0, 0.1271], ["I", "1a", 0, 0, 0.471], ["Br", "1b", 0.5, 0.5, 0.8142]], "relaxed_in": "r²SCAN+rVV10", "starting_structure": "a calculated one from the Open Quantum Materials Database"}, "values": {"band_gap_eV": 4.54, "gap_type": "indirect", "valence_top_at": "R", "conduction_bottom_at": "Γ", "least_direct_gap_eV": 4.77, "least_direct_gap_at": "Γ", "band_gap_with_spin_orbit_eV": 4.41, "gap_type_with_spin_orbit": "indirect, but nearly direct", "least_direct_gap_with_spin_orbit_eV": 4.42}, "ground_state": {"method": "r²SCAN+rVV10", "program": "dft", "energy_above_hull_meV_per_atom": 5, "band_gap_eV": 3.95, "band_gap_with_spin_orbit_eV": 3.81, "magnetic_order": "none"}, "run_times": {"this_property": ["HSE06 single point with band energies, 2 runs (6 atoms): 14 s (36 k-points, bands at 1 k-point) and 20 s (75 k-points, bands at 6 k-points) on 16 vCPUs (Intel Xeon).", "HSE06+SOC single point with band energies (6 atoms, 36 k-points, bands at 1 k-point): 56 s on 16 vCPUs (Intel Xeon).", "Together these used 24 vCPU-minutes."]}}